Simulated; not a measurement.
{"series": "Loss of NMe2 from M(NMe2)(OH)3 as a radical, in the gas", "what_changes": "the central atom, M", "about": "These values are gathered from the members' own records, and the series may have further members that aren't given here. A pair of members is compared in the methods that have both. The methods disagree on it if two put it in opposite orders, each by more than any stated margin, and it's otherwise too close to tell if one is within that margin. Signs are counted likewise. A percentage is null where the mean size is within the margin. Agreement between methods doesn't show that they're right.", "quantities": [{"quantity": "the reaction's enthalpy at 298 K, in kJ/mol", "methods_and_checks": [{"for": ["Ti(NMe2)(OH)3", "Zr(NMe2)(OH)3", "Hf(NMe2)(OH)3"], "about": "Single points, in Gaussian bases, on PBE0-D3(BJ) structures, with shared vibrational and spin–orbit terms. CCSD(T) is in a triple-zeta basis, with MP2's correction to quadruple zeta. A member may never have been made. The check that follows covers only the members that are marked as within it. On 30 measured transition metals' bond enthalpies (nearly all to F, Cl or methyl, and none of them to Zr or Hf), ωB97M-V is off by a mean of 18 kJ/mol (4.8%), and passes the marks that were set beforehand."}, {"for": ["Si(NMe2)(OH)3", "Ge(NMe2)(OH)3", "Sn(NMe2)(OH)3"], "about": "Single points, in Gaussian bases, on PBE0-D3(BJ) structures, with shared vibrational and spin–orbit terms. CCSD(T) is in a triple-zeta basis, with MP2's correction to quadruple zeta. A member may never have been made. The check that follows covers only the members that are marked as within it. On 36 measured main-group bond enthalpies (nearly all to H, halogens or alkyls, and none of them to Ga or In), ωB97M-V is off by a mean of 10 kJ/mol (3.1%), and passes the marks that were set beforehand."}], "members": [{"member": "Ti(NMe2)(OH)3", "note": "ωB97M-V's reaction energy is 29 kJ/mol below CCSD(T)'s 318 (both electronic), so the main value is unsure.", "ωB97M-V": 277.7, "PBE0-D3(BJ)": 282.9, "r²SCAN-D4": 298.6, "ωB97M(2)": 298.9, "CCSD(T)": 306.4}, {"member": "Zr(NMe2)(OH)3", "ωB97M-V": 352.6, "PBE0-D3(BJ)": 342.7, "r²SCAN-D4": 334.4, "ωB97M(2)": 356.7, "CCSD(T)": 359.0}, {"member": "Hf(NMe2)(OH)3", "ωB97M-V": 375.3, "PBE0-D3(BJ)": 359.4, "r²SCAN-D4": 351.4, "ωB97M(2)": 379.8, "CCSD(T)": 381.1}, {"member": "Si(NMe2)(OH)3", "ωB97M-V": 431.6, "PBE0-D3(BJ)": 403.4, "r²SCAN-D4": 387.9, "ωB97M(2)": 432.3, "CCSD(T)": 431.5}, {"member": "Ge(NMe2)(OH)3", "ωB97M-V": 313.9, "PBE0-D3(BJ)": 300.6, "r²SCAN-D4": 282.9, "ωB97M(2)": 327.1, "CCSD(T)": 333.2}, {"member": "Sn(NMe2)(OH)3", "ωB97M-V": 245.3, "PBE0-D3(BJ)": 230.3, "r²SCAN-D4": 212.7, "ωB97M(2)": 256.4, "CCSD(T)": 260.0}], "agreement": {"margin": 4.0, "all methods": {"on_each_member's_sign": {"agree": 6, "disagree": 0}, "on_each_pair's_order": {"agree": 14, "disagree": 1}}, "PBE0-D3(BJ) against ωB97M-V": {"on_each_member's_sign": {"agree": 6, "disagree": 0}, "on_each_pair's_order": {"agree": 15, "disagree": 0}, "mean_difference": -12.9, "mean_absolute_difference_as_percent_of_the_mean_size": 4.4, "mean_absolute_difference_in_changes_between_members_as_percent_of_their_mean_size": 14.8}, "r²SCAN-D4 against ωB97M-V": {"on_each_member's_sign": {"agree": 6, "disagree": 0}, "on_each_pair's_order": {"agree": 14, "disagree": 1}, "mean_difference": -21.4, "mean_absolute_difference_as_percent_of_the_mean_size": 8.5, "mean_absolute_difference_in_changes_between_members_as_percent_of_their_mean_size": 29.6}, "ωB97M(2) against ωB97M-V": {"on_each_member's_sign": {"agree": 6, "disagree": 0}, "on_each_pair's_order": {"agree": 15, "disagree": 0}, "mean_difference": 9.13, "mean_absolute_difference_as_percent_of_the_mean_size": 2.7, "mean_absolute_difference_in_changes_between_members_as_percent_of_their_mean_size": 10.8}, "CCSD(T) against ωB97M-V": {"on_each_member's_sign": {"agree": 6, "disagree": 0}, "on_each_pair's_order": {"agree": 15, "disagree": 0}, "mean_difference": 12.5, "mean_absolute_difference_as_percent_of_the_mean_size": 3.8, "mean_absolute_difference_in_changes_between_members_as_percent_of_their_mean_size": 15.3}}}, {"quantity": "the length of the bond that breaks, in Å", "methods_and_checks": ["Relaxed in PBE0-D3(BJ), in the DFT code. On 33 measured gas-phase bond lengths, PBE0-D3(BJ) is off by a mean of 0.009 Å (0.5%), and passes the marks that were set beforehand."], "members": [{"member": "Ti(NMe2)(OH)3", "PBE0-D3(BJ)": 1.874}, {"member": "Zr(NMe2)(OH)3", "PBE0-D3(BJ)": 2.031}, {"member": "Hf(NMe2)(OH)3", "PBE0-D3(BJ)": 2.021}, {"member": "Si(NMe2)(OH)3", "PBE0-D3(BJ)": 1.697}, {"member": "Ge(NMe2)(OH)3", "PBE0-D3(BJ)": 1.796}, {"member": "Sn(NMe2)(OH)3", "PBE0-D3(BJ)": 1.993}]}]}